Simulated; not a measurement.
{"formula": "FeAs2", "space_group": "Pnnm", "property": "quasiparticle band gap", "method": {"name": "G₀W₀ from r²SCAN, without phonons or spin–orbit coupling, but for the values that name the coupling", "program": "dft", "known_error": "In our tests on nine compounds of Fe, Co, Ni, Ru or Pt without moments, whose gaps are under 3 eV, G₀W₀ from r²SCAN missed the measured gap by 0.25 eV on average, and was usually too wide."}, "notes": ["If the gap lies between d levels of Fe, it is among the least sure in GW, and can change by over 0.5 eV with the functional that GW starts from.", "For the gap with spin–orbit coupling, each band edge is moved as the coupling moves it in r²SCAN.", "The DFT code gives the quasiparticle levels, and our own scripts extrapolate them in plane waves and k-points and interpolate them onto a denser mesh of k-points.", "Coordinates of k are in the reciprocal axes of the conventional cell."], "values": {"band_gap_eV": 0.49, "gap_type": "indirect", "valence_top_at": "near k = (0, 0.29, 0.18)", "conduction_bottom_at": "near k = (0, 0, 0.24)", "least_direct_gap_eV": 0.59, "least_direct_gap_at": "near k = (0.02, 0.18, 0.25)", "numerical_error_eV": 0.1, "quasiparticle_weight_at_valence_top": 0.68, "quasiparticle_weight_at_conduction_bottom": 0.68, "gap_between_the_same_states_in_r²SCAN_eV": 0.56, "gap_between_the_same_states_with_bare_exchange_eV": 8.0, "band_gap_with_spin_orbit_eV": 0.48, "least_direct_gap_with_spin_orbit_eV": 0.59}, "measured": ["The measured band gap is 0.2 eV, above 200 K, from thermally activated resistivity, on a single crystal, taken here to be of the form with space group Pnnm (Sun et al., arXiv:0910.0784, 2009).", "A measured gap includes the effects of vibrations and of spin–orbit coupling, which usually narrow it, and an optical one is lower again by the exciton's binding. Where the gap is indirect, a value that isn't said to be direct or indirect may be the lowest direct gap.", "Measured: band gap 0.22 eV (marcasite/loellingite type, thermal gap, from slope Eg/2kT, intrinsic above 170 K, resistivity vs temperature).", "Measured: band gap 0.22 eV (298 K).", "Measured: band gap 0.22 eV."], "structure": {"cell": {"a": 5.25, "b": 5.966, "c": 2.873}, "sites": [["Fe", "2a", 0, 0, 0], ["As", "4g", 0.1787, 0.363, 0]], "relaxed_in": "r²SCAN", "starting_structure": "a measured one from the Crystallography Open Database"}, "ground_state": {"method": "r²SCAN", "program": "dft", "energy_above_hull_meV_per_atom": 0, "band_gap_eV": 0.51, "magnetic_order": "none"}, "notes_on_the_results": {"notes": ["On 160 k-points, with the screening and the empty bands cut off at 100 eV, G₀W₀'s gap is an unconverged 0.61 eV. Extrapolating the mesh, from 64 and 160 points, changes that by 0.00 eV. Extrapolating the basis, by runs with harder PAW files and cutoffs of up to 400 eV on a coarser mesh, and by a remainder that is fitted to higher cutoffs in small cells, changes it by −0.12 eV. An edge lies between the mesh's points, where the correction is interpolated. The numerical error is about ±0.10 eV, mostly from carrying the basis's effect from the coarser mesh to the edge states.", " That shortfall comes from our incomplete basis and not from GW, since with the DFT code's basis correction, which these runs lack, it gives 1.0 eV. From HSE06 it gives 1.4 eV without that correction and 1.9 with it.", "Spin–orbit coupling changes r²SCAN's gap by under 0.02 eV."]}, "run_times": {"this_property": ["G₀W₀@r²SCAN quasiparticle energies with their ground state, 5 runs (6 atoms): from 7 s (6 k-points, 250 bands, 100 eV screening cutoff) to 71 s (6 k-points, 1,681 bands, 400 eV screening cutoff) on 4 vCPUs (AMD EPYC), summing to 2.4 min.", "G₀W₀@r²SCAN quasiparticle energies with their ground state (6 atoms, 160 k-points, 250 bands, 100 eV screening cutoff): 29 s on 16 vCPUs (AMD EPYC).", "r²SCAN single point with band energies, 2 runs (6 atoms, 270 k-points): 7 s (bands at 4 k-points) and 8 s (bands at 56 k-points) on 4 vCPUs (AMD EPYC).", "r²SCAN+SOC single point with band energies (6 atoms, 168 k-points, with a search for the band edges over many further k-points): 9 s on 16 vCPUs (AMD EPYC).", "Together these used 21 vCPU-minutes."]}}